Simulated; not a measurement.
{"formula": "SnO2", "space_group": "Pbcn", "property": "effective masses", "method": {"name": "r²SCAN without spin–orbit coupling or phonons, as the bare bands' conductivity masses, averaged over each edge's carriers at 300 K", "program": "The DFT code and BoltzTraP2 26.3.1", "known_error": "In our tests against HSE06 with spin–orbit coupling, r²SCAN's mean masses were 8% off for the electrons of 12 semiconductors and 13% off for the holes of nine, which were mostly too light."}, "notes": ["A carrier's mass is the harmonic mean over directions.", "The distance to the next band is the least at one k-point, among the states within 0.1 eV of the edge.", "The remaining notes are on the crystal's structure and ground state.", "A real form can lie above another if it is made at high pressure or temperature. DFT can also misrank two forms, as r²SCAN puts rutile above anatase, and hcp Co above bcc.", "The gap of an oxide of Zn, Cd, In or tetravalent Sn in r²SCAN is often half the real one."], "structure": {"cell": {"a": 4.721, "b": 5.758, "c": 15.903}, "sites": [["Sn", "4c", 0, 0.0297, 0.25], ["Sn", "8d", 0.0028, 0.3476, 0.084], ["O", "8d", 0.2082, 0.3745, 0.5294], ["O", "8d", 0.2128, 0.0719, 0.3622], ["O", "8d", 0.2271, 0.3035, 0.1949]], "relaxed_in": "r²SCAN", "starting_structure": "a calculated one from the Materials Project"}, "values": {"electron_mass_mₑ": 0.22, "electron_masses_by_direction_mₑ": {"along c": 0.21, "along b": 0.22, "along a": 0.24}, "electron_density_of_states_mass_mₑ": 0.22, "effective_density_of_conduction_states_at_300_K_per_cm3": 2.6e+18, "conduction_bottom_at": "Γ", "distance_to_the_next_conduction_band_eV": 1.28, "hole_mass_mₑ": 2.9, "hole_masses_by_direction_mₑ": {"along b": 1.2, "along a": 8.5, "along c": 9.8}, "hole_density_of_states_mass_mₑ": 5.1, "effective_density_of_valence_states_at_300_K_per_cm3": 2.9e+20, "valence_top_at": "Γ", "distance_to_the_next_valence_band_eV": 0.0}, "measured": ["Measured on SnO2 (P42/mnm): electron mass 0.3 m_e (density-of-states).", "Measured on SnO2 (rutile, P42/mnm): electron mass 0.234 m_e (single crystal, 7e+15 carriers per cm³, along c).", "Measured on SnO2 (P42/mnm): electron mass 0.3 m_e (in the basal plane, directional mass).", "Measured on SnO2 (rutile, P42/mnm): electron mass 0.24 m_e.", "Measured on SnO2 (P42/mnm): electron mass 0.23 m_e (along c).", "Measured on SnO2 (P42/mnm): electron mass 0.23 m_e (along c, directional mass).", "Measured on SnO2 (P42/mnm): electron mass 0.3 m_e (single crystal, in the basal plane)."], "ground_state": {"method": "r²SCAN", "program": "dft", "energy_above_hull_meV_per_atom": 11, "magnetic_order": "none"}, "notes_on_the_results": {"notes": ["The remaining notes are on the crystal's structure and ground state.", "The crystal lies 11 meV per atom above another structure of this formula, one from the Materials Project in space group P4_2/mnm."]}, "run_times": {"this_property": ["r²SCAN single point with band energies, 6 runs (36 atoms, 24 k-points): from 16 s (bands at 33 k-points) to 40 s (bands at 320 k-points) on 16 vCPUs (AMD EPYC), summing to 3.0 min.", "BoltzTraP2, band interpolation and Boltzmann transport (36 atoms, 10 bands, 361 irreducible k-points): 9 s on 4 vCPUs (Intel Xeon).", "Together these used 49 vCPU-minutes."]}}